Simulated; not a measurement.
{"formula": "GdSb3O9", "space_group": "P2_1/m", "property": "Mössbauer parameters", "of": {"nucleus": "121Sb"}, "method": {"name": "r²SCAN", "program": "dft", "known_error": "In our tests its isomer shifts missed 16 measured ones by 0.5 mm/s on average, and its quadrupole couplings missed 83 measured ones of various elements, three of them Sb's, by 10% in the median."}, "notes": ["The parameters are for atoms at rest. Velocities are for the γ ray of 37.13 keV. The coupling is eQVzz, for the ground level's tabulated quadrupole moment Q of −543 mb (Stone, IAEA, INDC(NDS)-0833, 2021). A site's number counts its element's sites in the structure's order.", "The hyperfine field rests on the calculated magnetic order, leaves out its orbital and dipolar parts, and isn't given as a value. At Sb in Pd₂MnSb it was 15% too large (Phys. Rev. C 13, OSTI 7362589).", "The isomer shift is against InSb, from the density at the nucleus by a straight line that is fitted to the measured shifts of 16 sites. In our tests that line put InSb itself at +0.47 mm/s, and not at zero. How well it ranks similar crystals hasn't been tested.", "Spin–orbit coupling is left out, which can move the gradients at and beside Gd and Sb. In our tests it moved some heavy elements' by next to nothing, and Bi's in Bi₂Se₃ by over half.", "The gradients are those of the magnetic state, whose order, uneven filling of the orbitals or slight distortion can give a site a gradient or an asymmetry that the structure's symmetry forbids.", "The remaining notes are on the crystal's structure and ground state.", "The gap in r²SCAN is typically 20 to 30% too narrow, by our tests.", "r²SCAN can choose the wrong magnetic order, or give one to a crystal that really has none."], "values": {"sites": {"Sb1": {"isomer_shift_mm_per_s": 8.7, "quadrupole_coupling_mm_per_s": -4.64, "Vzz_1e21_V_per_m2": 10.6, "asymmetry": 0.68, "Vzz_axis": "towards a neighbouring O", "contact_hyperfine_field_T": null}, "Sb2": {"isomer_shift_mm_per_s": 8.21, "quadrupole_coupling_mm_per_s": 3.13, "Vzz_1e21_V_per_m2": -7.13, "asymmetry": 0.23, "Vzz_axis": "at 24° to its shortest bond (to O)", "contact_hyperfine_field_T": null}}, "mean_isomer_shift_mm_per_s": 8.37}, "structure": {"cell": {"a": 5.375, "b": 7.443, "c": 8.075, "beta": 93.67}, "sites": [["Gd", "2e", 0.0333, 0.25, 0.4356], ["Sb", "2a", 0, 0, 0], ["Sb", "4f", 0.471, 0.0051, 0.699], ["O", "2e", 0.112, 0.25, 0.987], ["O", "2e", 0.3435, 0.25, 0.658], ["O", "2e", 0.4153, 0.25, 0.309], ["O", "4f", 0.1469, 0.5586, 0.7806], ["O", "4f", 0.2663, 0.5392, 0.4719], ["O", "4f", 0.3198, 0.5648, 0.114]], "relaxed_in": "r²SCAN", "starting_structure": "a guess, made by putting other elements into another crystal's structure, and relaxing or resizing it with learned potentials"}, "ground_state": {"method": "r²SCAN", "program": "dft", "energy_above_hull_meV_per_atom": 0, "magnetic_order": "antiferromagnetic"}, "notes_on_the_results": {"notes": ["At Sb1 the calculation gives a contact hyperfine field of zero.", "At Sb2 the calculation gives a contact hyperfine field of size 0.5 T.", "By Löwdin's projections, Sb1's valence shell holds 0.96 s and 1.72 p electrons, of which the p orbital along the axis of Vzz holds 0.57 electrons, and the two across it 0.57 each on average; Sb2's valence shell holds 0.97 s and 1.74 p electrons, of which the p orbital along the axis of Vzz holds 0.58 electrons, and the two across it 0.58 each on average. These counts move charge from anions to cations, so they compare only between sites with like neighbours, and to about 0.03 electron. In our tests an imbalance of under 0.2 electron followed the gradient poorly. In a few test crystals an s electron was worth about −19 mm/s of shift, and a p electron +1."]}, "run_times": {"this_property": ["r²SCAN single point with electric field gradients (26 atoms, 126 k-points, spin-polarised): 89 s on 16 vCPUs (Intel Xeon).", "r²SCAN single point (26 atoms, 126 k-points, spin-polarised): 60 s on 16 vCPUs (AMD EPYC).", "Together these used 40 vCPU-minutes."]}}